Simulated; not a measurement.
{"formula": "Li2CoOF3", "space_group": "P4_1", "property": "Bader charges", "method": {"name": "r²SCAN+U (U = 2.3 eV on Co), with Bader's analysis of the density", "program": "our DFT code", "known_error": "In our tests on over 100 crystals, our DFT code's and VASP's mean charges of an element differed by 0.01 e in the median, and by about 0.3 e at most, in perchlorates, where our DFT code's match a calculation with all the electrons."}, "notes": ["A Bader charge is not an oxidation state: in a salt it's usually smaller, and in an alloy it also counts how the atoms share the space.", "Our own script averages the atoms' charges, and gives any maximum of the density on a bond between two like atoms of a non-metal or metalloid to those atoms.", "The remaining notes are on the crystal's structure and ground state.", "In our tests on five chlorides and bromides, the gap in r²SCAN with a U was up to 1.5 eV too narrow. We have tested no fluoride, whose gap may be several eV too narrow.", "r²SCAN+U can choose the wrong magnetic order, or give one to a crystal that really has none."], "caution": "The crystal's structure or ground state is in some doubt; see the notes after the results.", "structure": {"cell": {"a": 5.79, "c": 8.474}, "sites": [["Li", "4a", 0.0023, 0.239, 0], ["Li", "4a", 0.2435, 0.2579, 0.3742], ["Co", "4a", 0.2573, 0.4799, 0.737], ["O", "4a", 0.2658, 0.528, 0.5146], ["F", "4a", 0.0048, 0.2475, 0.7555], ["F", "4a", 0.0277, 0.7328, 0.749], ["F", "4a", 0.2436, 0.4881, 0.9885]], "relaxed_in": "r²SCAN+U (U = 2.3 eV on Co)", "starting_structure": "a calculated one from the Materials Project"}, "values": {"mean_charges_e": {"Li": 0.91, "Co": 1.8, "O": -1.14, "F": -0.83}, "mean_basin_volumes_Å3": {"Li": 3.0, "Co": 7.7, "O": 14.3, "F": 14.3}}, "ground_state": {"method": "r²SCAN+U", "program": "our DFT code", "energy_above_hull_meV_per_atom": 93, "magnetic_order": "antiferromagnetic", "kind_of_order_is_decided_in_this_method": false}, "notes_on_the_results": {"notes": ["The remaining notes are on the crystal's structure and ground state.", "Another structure of this formula, one from the Materials Project in space group C2/m, lies 7 meV per atom below the crystal."]}, "run_times": {"this_property": ["Our DFT code, r²SCAN+U single point with Bader charges (56 atoms, 96 k-points, spin-polarised): 2.4 min on 16 vCPUs (Intel Xeon)."]}}